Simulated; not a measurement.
{"formula": "SrAl3", "space_group": "Pmmn", "property": "relaxed structure and formation energy", "method": {"name": "r²SCAN", "program": "dft", "known_error": "On alloys and other crystals with few anions or none in our tests, it missed measured formation enthalpies by 0.05 eV per atom and volumes by 1.5% on average. Its competing phases and elements may have used any of our builds. Put on one zero, their energies agreed within 0.13 meV per atom in nine of ten, but about one magnetic run in fifty ended in another state."}, "notes": ["A learned potential took the relaxation's first steps, and DFT finished it. No distortion of lower symmetry was looked for, except any that an order of spins or orbitals brings, so the crystal may be unstable against one.", "The hull is built from a list of measured and predicted phases of these elements, in the same method. Most of those were relaxed by a learned potential and then loosely by DFT, which in a few left the potential's cell as it was.", "The states at the Fermi level are averaged over about 0.1 eV.", "A label such as Al1 counts that element's sites, in the structure's order.", "The formation energy is relative to fcc Sr (ferromagnetic in r²SCAN, unlike the real metal; the moments lower that metal by about 8 meV per Sr atom) and fcc Al."], "values": {"formation_energy_eV_per_atom": -0.207, "energy_above_hull_meV_per_atom": 68, "cohesive_energy_eV_per_atom": 3.35, "band_gap_eV": 0.0, "states_at_fermi_level_per_eV_per_atom": 0.34, "unenhanced_sommerfeld_coefficient_mJ_per_K2_per_mol_of_atoms": 0.81, "density_g_per_cm3": 3.0, "volume_Å3_per_atom": 23.34, "magnetic_order": "none", "dimensions_of_bonding": 3, "is_polar": false, "nearest_neighbours_Å": {"Al–Al": 2.73, "Sr–Al": 3.33}, "neighbours": {"Sr": "10 Al at 3.33 to 3.58 Å and 4 Sr at 3.91 Å", "Al1": "6 Al (2 at 2.73 and 4 at 2.77 Å) and 4 Sr (2 at 3.33 and 2 at 3.44 Å)", "Al2": "7 Al at 2.73 to 3.09 Å and 3 Sr (2 at 3.36 and 1 at 3.58 Å)"}, "lowest_mixture_of_other_formulas": [{"formula": "SrAl4", "space_group": "I4/mmm", "share_of_atoms": 0.625, "formation_energy_eV_per_atom": -0.26, "structure_is_from": "the Materials Project"}, {"formula": "SrAl2", "space_group": "Imma", "share_of_atoms": 0.375, "formation_energy_eV_per_atom": -0.3, "structure_is_from": "the Materials Project"}], "energy_above_that_mixture_meV_per_atom": 68}, "structure": {"origin_choice": 2, "cell": {"a": 4.451, "b": 5.999, "c": 6.994}, "sites": [["Sr", "2a", 0.25, 0.25, 0.0838], ["Al", "2b", 0.25, 0.75, 0.2921], ["Al", "4e", 0.25, 0.5074, 0.6225]], "relaxed_in": "r²SCAN", "before_relaxation": {"source": "a calculated one from the Alexandria database", "space_group": "Pmmn", "origin_choice": 2, "cell": {"a": 4.486, "b": 6.071, "c": 6.888}, "sites": [["Sr", "2a", 0.25, 0.25, 0.0882], ["Al", "2b", 0.25, 0.75, 0.2882], ["Al", "4e", 0.25, 0.5024, 0.6225]]}}, "notes_on_the_results": {"notes": ["Another structure of this formula, one from Alexandria in space group P6_3/mmc, lies 23 meV per atom below the crystal. That structure has a formation energy of −0.230 eV per atom and 22.0 Å³ per atom, and is listed with 24 atoms in its primitive cell. On its own mesh of k-points, that structure's gap is zero in r²SCAN.", "No moments survive from a start with parallel spins."]}, "run_times": {"relaxation_and_ground_state": ["The learned potential PET-MAD, first guess at the structure, which DFT may not use (8 atoms): 18 s on 4 vCPUs (AMD EPYC).", "r²SCAN single point, 4 runs (8 atoms): from 5 s (200 k-points, light settings) to 15 s (480 k-points) on 4 vCPUs (Intel Xeon), summing to 38 s.", "r²SCAN relaxation (8 atoms, 192 k-points, 7 steps): 6 s on 16 vCPUs (Intel Xeon).", "r²SCAN single point with band energies (8 atoms, 240 k-points, bands at 222 k-points): 3 s on 16 vCPUs (AMD EPYC).", "Together these used 6.1 vCPU-minutes."]}}